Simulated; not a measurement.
{"formula": "AgZnInTe3", "space_group": "Cm", "property": "relaxed structure and formation energy", "method": {"name": "r²SCAN+rVV10", "program": "dft", "known_error": "On compounds with a large volume per atom in our tests, it missed measured formation enthalpies by 0.06 eV per atom and volumes by 1.7% on average. Its competing phases and elements may have used any of our builds. Put on one zero, their energies agreed within 0.13 meV per atom in nine of ten, but about one magnetic run in fifty ended in another state."}, "notes": ["A learned potential took the relaxation's first steps, and DFT finished it. No distortion of lower symmetry was looked for, except any that an order of spins or orbitals brings, so the crystal may be unstable against one.", "The values with spin–orbit coupling rest on a further run, with no atom moved. All the others leave it out.", "The hull is built from a list of measured and predicted phases of these elements, in the same method. Most of those were relaxed by a learned potential and then loosely by DFT, which in a few left the potential's cell as it was.", "In our tests the cohesive energies of 22 transition metals missed by 0.4 eV per atom on average, and a compound carries its elements' errors in proportion.", "A label such as Te1 counts that element's sites, in the structure's order.", "The formation energy is relative to fcc Ag, hcp Zn, fcc In and trigonal Te.", "Our list of phases has no other structure of this formula, so none was compared.", "r²SCAN+rVV10 puts Cu's and Ag's filled d levels too high, so such a compound's gap is typically 0.6 to 1.1 eV too narrow, and can close.", "With spin–orbit coupling a gap in r²SCAN+rVV10 is usually too narrow, so it needn't be nearer the real one than the gap without."], "caution": "Some of these results are doubtful; see the notes after them.", "structure": {"cell": {"a": 14.823, "b": 4.45, "c": 6.367, "beta": 115.52}, "sites": [["Ag", "2a", 0, 0, 0], ["Zn", "2a", 0.3389, 0, 0.3382], ["In", "2a", 0.6688, 0, 0.6552], ["Te", "2a", 0.1746, 0, 0.9364], ["Te", "2a", 0.4945, 0, 0.2489], ["Te", "2a", 0.8377, 0, 0.5656]], "relaxed_in": "r²SCAN+rVV10", "before_relaxation": {"source": "a calculated one, made by putting other elements into a structure from the Materials Project or the Crystallography Open Database and relaxing it with the learned potential PET-OMat", "space_group": "Cm", "cell": {"a": 15.073, "b": 4.539, "c": 6.453, "beta": 115.33}, "sites": [["Ag", "2a", 0, 0, 0], ["Zn", "2a", 0.3414, 0, 0.3347], ["In", "2a", 0.6714, 0, 0.6555], ["Te", "2a", 0.1759, 0, 0.9346], ["Te", "2a", 0.4976, 0, 0.2475], ["Te", "2a", 0.8397, 0, 0.5635]]}}, "values": {"formation_energy_eV_per_atom": -0.381, "energy_above_hull_meV_per_atom": 14, "cohesive_energy_eV_per_atom": 2.88, "band_gap_eV": 0.57, "gap_is_direct": true, "least_direct_gap_eV": 0.57, "density_g_per_cm3": 5.88, "volume_Å3_per_atom": 31.58, "magnetic_order": "none", "formation_energy_with_spin_orbit_eV_per_atom": -0.374, "band_gap_with_spin_orbit_eV": 0.45, "least_direct_gap_with_spin_orbit_eV": 0.45, "dimensions_of_bonding": 3, "is_polar": true, "nearest_neighbours_Å": {"Zn–Te": 2.6, "Ag–Te": 2.75, "In–Te": 2.76}, "neighbours": {"Ag": "4 Te (2 at 2.75, 1 at 2.78 and 1 at 2.79 Å) [AgTe₄ tetrahedron]", "Zn": "4 Te (1 at 2.60, 2 at 2.66 and 1 at 2.67 Å) [ZnTe₄ tetrahedron]", "In": "4 Te (1 at 2.76, 1 at 2.80 and 2 at 2.83 Å) [InTe₄ tetrahedron, angles 103 to 112°]", "Te1": "1 Zn at 2.67 Å, 1 Ag at 2.79 Å and 2 In at 2.83 Å", "Te2": "1 Zn at 2.60 Å, 2 Ag at 2.75 Å and 1 In at 2.76 Å", "Te3": "2 Zn at 2.66 Å, 1 Ag at 2.78 Å and 1 In at 2.80 Å"}, "lowest_mixture_of_other_formulas": [{"formula": "AgInTe2", "space_group": "I-42d", "share_of_atoms": 0.667, "formation_energy_eV_per_atom": -0.325, "structure_is_from": "the Materials Project"}, {"formula": "ZnTe", "space_group": "F-43m", "share_of_atoms": 0.333, "formation_energy_eV_per_atom": -0.534, "structure_is_from": "the Materials Project"}], "energy_above_that_mixture_meV_per_atom": 14}, "notes_on_the_results": {"notes": ["With a gap as narrow as this crystal's, r²SCAN+rVV10 can put the wrong valley lowest, as it does in Ge.", "Through its 4 Te, Ag shares corners with 2 Ag (Ag–Te–Ag 108°), 5 Zn and 5 In. Through its 4 Te, Zn shares corners with 5 Ag, 2 Zn (Zn–Te–Zn 114°) and 5 In. Through its 4 Te, In shares corners with 5 Ag, 5 Zn and 2 In (In–Te–In 103°).", "No moments survive from a start with parallel spins.", "The band gap is direct, at Γ."]}, "run_times": {"relaxation_and_ground_state": ["The learned potential PET-MAD, first guess at the structure, which DFT may not use (6 atoms): 11 s on 4 vCPUs (Intel Xeon).", "r²SCAN+rVV10 single point, 3 runs (6 atoms): from 5 s (64 k-points) to 16 s (192 k-points) on 4 vCPUs, summing to 34 s.", "r²SCAN+rVV10 relaxation (6 atoms, 120 k-points, 5 steps): 17 s on 4 vCPUs (AMD EPYC 9R45).", "r²SCAN+rVV10 single point with band energies, 2 runs (6 atoms, 135 k-points): 10 s (bands at 16 k-points) and 23 s (bands at 164 k-points) on 4 vCPUs.", "r²SCAN+rVV10+SOC single point with band energies (6 atoms, 64 k-points, bands at 9 k-points): 47 s on 4 vCPUs (Intel Xeon Platinum 8488C).", "r²SCAN+rVV10+SOC single point with band energies (6 atoms, 64 k-points, with a search for the band edges over many further k-points): 31 s on 16 vCPUs (AMD EPYC).", "Together these used 18 vCPU-minutes."]}}